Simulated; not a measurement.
{"formula": "Mn3CP", "space_group": "Cmcm", "property": "Bader charges", "method": {"name": "r²SCAN, with Bader's analysis of the density", "program": "our DFT code", "known_error": "In our tests on over 100 crystals, our DFT code's and VASP's mean charges of an element differed by 0.01 e in the median, and by about 0.3 e at most, in perchlorates, where our DFT code's match a calculation with all the electrons."}, "notes": ["A Bader charge is not an oxidation state: in a salt it's usually smaller, and in an alloy it also counts how the atoms share the space.", "Our own script averages the atoms' charges, and gives any maximum of the density on a bond between two like atoms of a non-metal or metalloid to those atoms.", "Electrons between the atoms, as in an electride, count as an atom's unless the density has a maximum there.", "The remaining notes are on the crystal's structure and ground state.", "r²SCAN can give a metal moments that are too large, or that the real one lacks, and can choose the wrong order."], "caution": "The crystal's structure or ground state is in some doubt; see the notes after the results.", "values": {"mean_charges_e": {"Mn": 0.85, "C": -1.47, "P": -1.09}, "mean_basin_volumes_Å3": {"Mn": 9.7, "C": 9.9, "P": 16.1}}, "structure": {"cell": {"a": 3.062, "b": 9.902, "c": 7.249}, "sites": [["Mn", "4c", 0, 0.0635, 0.25], ["Mn", "8f", 0, 0.3696, 0.0574], ["C", "4a", 0, 0, 0], ["P", "4c", 0, 0.7409, 0.25]], "relaxed_in": "r²SCAN", "starting_structure": "a calculated one from the Alexandria database"}, "ground_state": {"method": "r²SCAN", "program": "our DFT code", "energy_above_hull_meV_per_atom": 48, "magnetic_order": "antiferromagnetic"}, "notes_on_the_results": {"notes": ["The remaining notes are on the crystal's structure and ground state.", "Against the structure on which the magnetic orders were first compared, the lowest one's relaxation strains the crystal by up to 1.4% and shifts atoms by up to 0.06 Å."]}, "run_times": {"this_property": ["Our DFT code, r²SCAN single point with Bader charges (10 atoms, 864 k-points, spin-polarised): 72 s on 16 vCPUs (AMD EPYC)."]}}